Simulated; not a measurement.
{"material": "amorphous SiO₂/largely crystalline HfO₂ with an oxide layer of 50% Sm and 50% Sr", "family": "dipole layers between amorphous silica and largely crystalline hafnia", "design": {"dopant": "Sm", "codopant": "Sr", "share": 50}, "added_cations_1e14_per_cm2": {"Sm": 3.63, "Sr": 3.63}, "method": "Learned potentials made this structure. NEP89 quenched the two films, and PET-MAD relaxed them, and then, with every mass set to 25 u, melted the middle of the stack at 5000 K, held it at 3200 K for 4.5 ps, cooled it to 1400 K in 9 ps and then to 100 K, and relaxed it. r²SCAN in our DFT code at 500 eV (PAW, Γ point, dipole correction) then relaxed it for up to 12 steps, towards 0.12 eV/Å. Atoms tagged 0 stayed where the potentials put them, and those tagged 2 moved as one body. The undoped stacks' and crystalline oxides' values were calculated beforehand in our DFT code, with the same PAW files. A threshold shift is the vacuum step of a blank, which is the same stack with a layer of HfO₂, less this stack's. The learned potential is poor for open 4f shells, so it melted Y in place of Sm, and only the DFT relaxation tells the two apart. There Sm is trivalent, with its 4f electrons held in the core, so their levels are left out of the gap.", "check_against_measurements": "This method missed its check: for six elements, differences between mean shifts were 0.32 V off, where 0.25 was allowed and predicting no change gives 0.44. That supports a large change's direction, and not its size. The other quantities are unchecked. No measured shift was compared for Sm. Measured with Sr alone, in other stacks: the most negative of five caps of unknown dose (Kirsch et al., Applied Physics Letters, 2008), whose shifts were 0.25 to 0.6 V in size (Sivasubramani et al., VLSI Symposium 2007).", "limits": "There is no silicon channel, gate metal or fixed charge, and the layer was put at the interface by hand. The potentials have no explicit long-range electrostatics. PET-MAD's energies favour large dipoles more than r²SCAN's do, so it probably exaggerates differences between layers. The slab's free faces can set its gap. The melt's height is fixed by an assumed volume for each oxide, which the added thickness mostly repeats.", "note": "This is one small glass. Its step scatters from glass to glass by 0.6 to 1.2 V, depending on the layer, so only the mean of many is a prediction. A state's shares are as our DFT code divides it among the atoms, and another division would give other shares.", "caution": "Some of these results are doubtful; see the notes after them.", "zero_of_the_shifts": "The blank only adds HfO₂ to HfO₂, which should shift nothing, yet its vacuum step lies 0.26 ± 0.05 V from that of the stack with no layer, for an unknown cause. So the zero of these shifts is unsure by about that much, and those from the blank were mostly more negative than the measured ones.", "threshold_shift_of_all_cells_V": {"mean": -0.923, "standard_error": 0.067, "cells": 128, "mean_from_the_stack_with_no_layer": -0.659}, "r2SCAN": {"vacuum_step_hafnia_less_silica_eV": -1.632, "slab_gap_eV": 3.246, "highest_filled_state_shares": {"O": 0.94, "Si": 0.04, "Hf": 0.0, "Sr": 0.02, "Sm": 0.0}, "lowest_empty_state_shares": {"O": 0.41, "Si": 0.0, "Hf": 0.59, "Sr": 0.0, "Sm": 0.0}, "threshold_shift_V": 0.859, "largest_force_left_eV_per_angstrom": 0.176, "dopants": {"Sm": {"effective_coordination_number": 5.71, "oxygen_bond_angstrom": 2.361, "share_of_its_oxygens_on_Si": 0.5, "share_of_its_oxygens_on_Hf": 0.59}, "Sr": {"effective_coordination_number": 4.63, "oxygen_bond_angstrom": 2.515, "share_of_its_oxygens_on_Si": 0.61, "share_of_its_oxygens_on_Hf": 0.33}}, "Si_O_Si_bridges": 41, "oxygens_on_one_Si": 14, "O_O_bonds": 0}, "structure_from_the_learned_potentials": {"cell_angstrom": [10.5, 10.5, 29.0], "elements": "O O O O O O Si O O O O Si O Si O O O O O O Si Si O O O Si O O Si Si O O Si O O O Si Si O O O Si O Si O Si O O O O O Si Si Si O O Si Si O Si O Si O Si O O O Si O O O Si O O O Hf O O O Hf Hf Hf O O O Hf Hf O O O O O O O O O O O Hf O O Hf O Hf O Hf O O Hf Hf O O Hf O O Hf Hf Hf O O O O O Hf Hf Hf O O O O O O Hf O O O Hf Hf O O Hf Hf O O Sr O Sr O O Sm Sr Sm O Sr O Sm O O O Sm O O", "tags": "100011010110110101000100011010111101001101001011100110001101101100100010121122221211212212122221111112212112212121122112222121111212211211122212111111111111111111", "positions_angstrom": [[0.987, 3.945, 15.182], [0.661, 9.747, 8.127], [6.392, 0.08, 5.862], [7.056, 6.276, 7.752], [7.527, 1.82, 11.807], [6.631, 4.349, 9.575], [3.548, 4.322, 8.374], [9.018, 3.822, 14.276], [1.014, 5.761, 5.504], [1.959, 8.794, 10.242], [4.59, 9.901, 11.814], [2.032, 4.522, 5.803], [4.382, 7.306, 11.146], [7.577, 9.075, 9.56], [0.21, 8.219, 6.009], [8.798, 2.131, 9.45], [8.786, 9.761, 6.852], [3.783, 5.32, 9.572], [6.623, 9.384, 8.277], [3.448, 2.837, 9.021], [7.683, 5.137, 8.683], [3.741, 0.235, 13.018], [4.848, 4.446, 7.405], [6.923, 8.059, 5.927], [3.56, 4.6, 5.151], [9.725, 6.916, 9.242], [4.102, 4.745, 12.161], [0.083, 6.417, 7.916], [1.636, 10.111, 9.374], [8.781, 2.547, 7.877], [6.69, 8.421, 10.751], [7.098, 6.234, 15.212], [1.379, 7.646, 11.21], [2.08, 6.207, 11.2], [0.452, 0.403, 5.749], [1.552, 2.847, 12.16], [10.4, 6.648, 6.306], [6.131, 1.59, 6.43], [8.773, 5.738, 9.748], [8.605, 9.054, 16.163], [1.228, 3.154, 5.354], [10.147, 4.826, 14.796], [7.602, 1.926, 6.989], [0.953, 1.858, 6.315], [10.392, 7.371, 10.645], [5.069, 4.354, 5.798], [8.739, 8.149, 8.918], [4.296, 1.791, 13.086], [8.373, 10.278, 10.276], [2.431, 1.623, 6.925], [10.278, 2.245, 7.369], [1.14, 1.377, 11.739], [8.673, 1.271, 10.813], [3.51, 1.493, 8.117], [5.62, 2.829, 5.478], [5.017, 1.381, 7.583], [9.667, 9.477, 14.92], [5.348, 8.452, 11.765], [8.871, 6.285, 5.819], [3.663, 5.86, 11.095], [1.036, 0.864, 10.182], [7.275, 6.494, 6.161], [5.924, 7.951, 13.157], [1.05, 7.247, 14.101], [2.263, 4.556, 7.415], [8.531, 4.134, 7.745], [9.95, 1.291, 11.926], [10.399, 9.663, 6.682], [6.222, 5.468, 5.406], [3.064, 0.186, 8.926], [1.305, 8.109, 12.742], [7.186, 9.444, 6.741], [0.331, 8.366, 15.059], [3.923, 10.286, 23.836], [2.466, 7.249, 17.625], [9.36, 8.716, 19.81], [9.16, 2.639, 21.835], [7.419, 7.846, 23.791], [7.425, 10.288, 23.839], [5.67, 3.887, 23.419], [5.786, 7.035, 19.442], [7.422, 1.228, 22.314], [0.664, 1.386, 20.138], [7.168, 1.307, 20.168], [3.921, 2.593, 23.786], [8.287, 6.88, 16.582], [3.926, 6.473, 22.313], [9.172, 0.109, 22.025], [9.979, 5.81, 16.099], [3.92, 5.036, 23.844], [0.926, 9.037, 19.678], [2.166, 2.633, 21.834], [0.426, 5.033, 23.849], [9.167, 7.887, 21.833], [5.674, 0.11, 22.022], [9.367, 2.043, 17.544], [5.452, 5.006, 19.066], [3.959, 6.788, 20.259], [1.778, 3.382, 19.721], [6.296, 0.004, 17.639], [2.526, 1.861, 15.209], [5.675, 9.138, 23.411], [5.668, 2.636, 21.831], [2.134, 7.176, 19.499], [7.42, 5.038, 23.848], [9.195, 2.023, 19.529], [7.006, 8.836, 19.78], [0.416, 2.591, 23.789], [9.169, 3.888, 23.423], [5.785, 10.321, 19.509], [5.674, 5.357, 22.029], [3.868, 1.443, 20.09], [7.422, 6.476, 22.319], [9.138, 7.393, 18.444], [4.049, 4.579, 15.815], [2.176, 9.135, 23.411], [0.426, 6.47, 22.316], [5.964, 3.212, 19.681], [8.044, 5.197, 17.691], [2.182, 7.882, 21.827], [7.415, 2.595, 23.791], [3.929, 7.844, 23.784], [9.174, 5.361, 22.036], [2.298, 0.013, 19.416], [3.922, 1.224, 22.311], [9.038, 5.397, 19.394], [0.233, 6.528, 20.219], [7.496, 6.335, 20.285], [10.375, 3.814, 19.624], [0.431, 7.841, 23.783], [5.812, 2.709, 17.832], [2.174, 5.355, 22.026], [9.173, 9.14, 23.416], [1.938, 0.377, 17.569], [7.883, 3.668, 19.761], [0.424, 10.282, 23.842], [1.084, 1.768, 16.42], [8.143, 0.451, 16.937], [1.847, 3.026, 17.793], [2.17, 0.107, 22.023], [0.421, 1.223, 22.316], [2.172, 3.887, 23.419], [9.038, 10.45, 18.916], [5.675, 7.886, 21.827], [8.174, 7.291, 12.754], [2.323, 6.562, 14.761], [4.777, 1.216, 15.932], [6.071, 7.118, 17.492], [8.904, 9.558, 13.539], [8.573, 1.757, 13.777], [4.623, 7.677, 15.159], [2.202, 5.254, 16.749], [7.266, 1.315, 15.412], [5.471, 2.977, 11.02], [10.439, 6.059, 13.666], [2.896, 3.516, 13.735], [2.278, 5.141, 19.148], [2.142, 0.326, 12.501], [3.988, 9.936, 14.392], [5.964, 4.78, 16.849], [3.984, 9.366, 19.357], [10.043, 0.531, 15.413]]}, "structure_after_r2SCAN": {"cell_angstrom": [10.5, 10.5, 29.0], "elements": "O O O O O O Si O O O O Si O Si O O O O O O Si Si O O O Si O O Si Si O O Si O O O Si Si O O O Si O Si O Si O O O O O Si Si Si O O Si Si O Si O Si O Si O O O Si O O O Si O O O Hf O O O Hf Hf Hf O O O Hf Hf O O O O O O O O O O O Hf O O Hf O Hf O Hf O O Hf Hf O O Hf O O Hf Hf Hf O O O O O Hf Hf Hf O O O O O O Hf O O O Hf Hf O O Hf Hf O O Sr O Sr O O Sm Sr Sm O Sr O Sm O O O Sm O O", "tags": "100011010110110101000100011010111101001101001011100110001101101100100010121122221211212212122221111112212112212121122112222121111212211211122212111111111111111111", "positions_angstrom": [[0.819, 3.983, 15.062], [0.661, 9.747, 8.127], [6.392, 0.08, 5.862], [7.056, 6.276, 7.752], [7.435, 1.777, 11.689], [6.59, 4.387, 9.564], [3.548, 4.322, 8.374], [8.787, 3.934, 14.331], [1.014, 5.761, 5.504], [1.915, 8.893, 10.324], [4.498, 9.977, 11.742], [2.032, 4.522, 5.803], [4.51, 7.39, 10.844], [7.616, 9.113, 9.547], [0.21, 8.219, 6.009], [8.798, 2.211, 9.454], [8.786, 9.761, 6.852], [3.586, 5.362, 9.564], [6.623, 9.384, 8.277], [3.448, 2.837, 9.021], [7.683, 5.137, 8.683], [3.667, 0.323, 12.949], [4.848, 4.446, 7.405], [6.923, 8.059, 5.927], [3.56, 4.6, 5.151], [9.732, 6.872, 9.242], [4.269, 4.873, 12.085], [0.083, 6.417, 7.916], [1.613, 10.155, 9.37], [8.781, 2.547, 7.877], [6.734, 8.61, 10.812], [7.145, 6.452, 15.114], [1.349, 7.736, 11.279], [2.262, 6.445, 11.531], [0.452, 0.403, 5.749], [1.527, 2.964, 12.006], [10.4, 6.648, 6.306], [6.131, 1.59, 6.43], [8.766, 5.713, 9.752], [8.368, 9.252, 16.219], [1.228, 3.154, 5.354], [9.982, 4.89, 14.772], [7.602, 1.926, 6.989], [0.953, 1.858, 6.315], [10.508, 7.221, 10.589], [5.069, 4.354, 5.798], [8.753, 8.124, 8.97], [4.24, 1.866, 13.017], [8.482, 10.322, 10.16], [2.431, 1.623, 6.925], [10.278, 2.245, 7.369], [1.088, 1.483, 11.66], [8.668, 1.3, 10.766], [3.51, 1.493, 8.117], [5.62, 2.829, 5.478], [5.017, 1.381, 7.583], [9.412, 9.645, 14.977], [5.292, 8.55, 11.662], [8.871, 6.285, 5.819], [3.748, 5.983, 11.051], [1.004, 0.944, 10.115], [7.275, 6.494, 6.161], [5.713, 7.979, 13.083], [0.772, 7.373, 14.08], [2.263, 4.556, 7.415], [8.531, 4.134, 7.745], [9.914, 1.374, 11.893], [10.399, 9.663, 6.682], [6.222, 5.468, 5.406], [3.064, 0.186, 8.926], [0.947, 8.278, 12.745], [7.186, 9.444, 6.741], [-0.073, 8.38, 15.079], [3.613, 10.638, 23.858], [2.224, 7.535, 17.674], [9.14, 8.912, 19.81], [8.85, 2.991, 21.856], [7.11, 8.198, 23.812], [7.115, 10.641, 23.86], [5.361, 4.239, 23.44], [5.538, 7.147, 19.325], [7.112, 1.58, 22.335], [0.372, 1.653, 20.152], [6.87, 1.554, 20.201], [3.611, 2.945, 23.807], [8.303, 7.028, 16.539], [3.616, 6.825, 22.334], [8.863, 0.461, 22.046], [9.95, 5.846, 16.124], [3.61, 5.388, 23.866], [0.686, 9.294, 19.648], [1.856, 2.985, 21.855], [0.116, 5.385, 23.87], [8.858, 8.239, 21.855], [5.365, 0.462, 22.043], [9.011, 2.273, 17.559], [5.169, 5.178, 18.982], [3.719, 7.115, 20.234], [1.589, 3.558, 19.689], [6.084, 0.139, 17.708], [2.461, 2.014, 15.207], [5.365, 9.49, 23.432], [5.358, 2.988, 21.852], [1.859, 7.411, 19.526], [7.111, 5.39, 23.87], [8.912, 2.296, 19.521], [6.798, 8.927, 19.752], [0.106, 2.943, 23.811], [8.86, 4.24, 23.445], [5.674, 10.456, 19.597], [5.364, 5.709, 22.05], [3.324, 2.074, 20.025], [7.112, 6.828, 22.34], [8.933, 7.599, 18.43], [3.882, 4.899, 15.694], [1.866, 9.487, 23.433], [0.116, 6.822, 22.338], [5.622, 3.39, 19.637], [7.92, 5.418, 17.668], [1.872, 8.234, 21.848], [7.105, 2.947, 23.813], [3.62, 8.196, 23.806], [8.864, 5.713, 22.058], [1.995, 0.333, 19.431], [3.612, 1.576, 22.333], [8.782, 5.602, 19.447], [-0.084, 6.843, 20.258], [7.201, 6.527, 20.294], [10.112, 4.042, 19.624], [0.121, 8.193, 23.805], [5.536, 2.835, 17.808], [1.864, 5.707, 22.048], [8.863, 9.492, 23.438], [1.739, 0.624, 17.555], [7.554, 3.894, 19.725], [0.114, 10.634, 23.864], [0.952, 1.984, 16.319], [7.899, 0.627, 17.0], [1.547, 3.278, 17.73], [1.861, 0.459, 22.044], [0.112, 1.575, 22.337], [1.862, 4.239, 23.44], [8.755, 10.668, 18.975], [5.365, 8.238, 21.848], [7.969, 7.352, 12.841], [2.088, 6.794, 14.735], [4.562, 1.164, 16.004], [5.843, 7.252, 17.391], [8.64, 9.778, 13.603], [8.344, 1.795, 13.752], [4.437, 7.739, 15.071], [1.957, 5.478, 16.746], [7.0, 1.428, 15.455], [5.427, 2.963, 10.944], [10.235, 6.125, 13.649], [2.862, 3.693, 13.649], [1.989, 5.378, 19.207], [2.069, 0.438, 12.459], [3.862, 10.018, 14.325], [5.864, 4.882, 16.708], [3.758, 9.878, 19.53], [9.902, 0.667, 15.451]]}, "notes_on_the_results": {"known_limit": "Where our DFT code holds a lanthanide's 4f shell in the core, it uses pslibrary's PAW files with an added f projector. That projector was set by agreement with VASP, so a repeat in VASP isn't wholly independent. "}, "run_times": ["melt and quench of 2 cells with the learned potential PET-MAD, 64 runs (162 atoms): 2,085 to 5,682 s each on 4 vCPUs (AMD EPYC, Intel Xeon).", "r²SCAN relaxation in our DFT code, 128 runs (162 atoms): 158 to 825 s each on 16 vCPUs (AMD EPYC, Intel Xeon).", "HSE06 single point in our DFT code, 4 runs (162 atoms): 717 to 1,024 s each on 16 vCPUs (Intel Xeon)."]}